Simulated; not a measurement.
{"step": "N2H4* → NH2NH* + H*", "covered_by": "Br*, 4 in the cell, or 3.6 a nm²", "face": "Mo(110)", "about": "Part of a network of reactions for the thermal atomic layer deposition of Mo on itself. The slab was cut from the crystal at rev-vdW-DF2's lattice (a = 3.149 Å), and is 6.7 Å thick, with its lowest 50% of atoms held. In rev-vdW-DF2's tests of this slab with Cl, CO and an adatom, a finer k-mesh than the energies' moved an energy of adsorption by up to 0.03 eV (1.5%), a wider cell (where the site was the same) by 0.02 eV (0.8%), and more held layers by 0.02 eV (0.9%), where the percentages are of those energies' mean size. ", "method": "Plane-wave PAW DFT in our DFT code. rev-vdW-DF2 made the structures and vibrations, from starts that learned potentials proposed, and r²SCAN+rVV10, optB88-vdW and RPBE are single points on those structures. optB88-vdW is close kin to rev-vdW-DF2, so their agreement shows little. RPBE has no dispersion, so it binds large fragments too weakly, to the slab and to each other. A star marks what is adsorbed. Energies are electronic, with no zero-point energy unless they say so. PET-MAD ran with D3 dispersion. The slab is Mo64, with its lowest 32 atoms held, in a cell of 1.12 nm² by 22.5 Å, with a dipole correction. Its k-mesh is 2×2 shifted for structures and 3×3 for energies, which are extrapolated from a Gaussian smearing of 0.2 eV. Each energy had a search for lower electronic states. rev-vdW-DF2's also tested for a magnet, and the other methods have spin only where it found one. In a bond or a structure the slab's atoms are marked (s) and the layer's (l), and z is from the slab's highest atom under the layer alone. Atoms count as bonded within 1.22 times the sum of their covalent radii plus 0.1 Å, and hollows of different stacking aren't told apart. Wavenumbers are with the slab held still, so by the reduced mass the stretch of a bond to one of its atoms is too low, by up to about half where that atom is much the lighter. The layer is held still too, so the stretch of a heavy atom's bond to one of its light atoms can be several times too low. The layer's copies are spectators, and whatever the equation names is added to them. Every structure has that same count, which stay whole on the slab but are arranged anew, and its energy is taken against the layer alone, as its own search arranged it, which needn't be the lowest way. What is added can squeeze the spectators into the rest of a small cell, which can cost more than on a wide face at this coverage. Only a metal atom that is added, bare or in a complex, may bond to spectators, and not if one of its ligands is their like. Any other bond to one counts as another species, and so as another step. Whether such a layer would form, or last at a process's temperature, isn't tested here. Each reactant and product is at its lowest found, in a cell of its own with the whole layer.", "the_layer_alone_in_rev-vdW-DF2": {"copies_by_their_bonds": {"Br to 3 Mo": 4}}, "search": "The learned potential PET-MAD began 18 scans and 40 guesses with the bonds half made, tried tops in 112 further arrangements of the spectators, and refined the lowest. DFT tried 3 of its lowest paths, and a lower one may exist. Moves between sites, of the spectators too, are taken to be faster than the step.", "known_errors": ["Against 15 barriers of small molecules on Ru, Rh, Ir and NiAl, derived from measurements (three are those of functionals that match molecular beams, one of them RPBE), the mean absolute error was 0.41 eV (46% of the mean size) in rev-vdW-DF2, 0.50 (55%) in r²SCAN+rVV10, 0.35 (39%) in optB88-vdW and 0.16 (18%) in RPBE. On average rev-vdW-DF2 put the 7 from the gas 0.56 eV (77%) too low, the 5 splittings on the surface 0.29 eV (31%) too low and the 3 recombinations 0.28 eV (22%) too high. In rev-vdW-DF2, 29 differences between them of over 0.2 eV (0.87 on average) were 58% off, and 86% had the right sign. So rev-vdW-DF2 missed our pass mark (0.2 eV and 25%, with differences under 50% off and 85% right in sign). RPBE met it. Trends between faces are barely tested. No measured case had a halogen, a precursor or a large ligand, or was on Mo or a silicide.", "That check is of clean faces. Among spectators only two values were checked, water's binding among O on Ru and CO's barrier to burning among O on Rh (with 0.44 of a layer, against the measured 0.5), and the mean absolute error was 0.18 eV (20% of the mean size) in rev-vdW-DF2, 0.33 (37%) in r²SCAN+rVV10, 0.18 (21%) in optB88-vdW and 0.27 (30%) in RPBE. These are too few for a pass.", "A lower arrangement may exist. A fragment that is no step's reactant has seldom had such a start.", "Of 161 random states and tops on covered faces, a search twice as long from another seed found one lower by over 0.1 eV for 29 (18%), by 1.12 eV at most, and only a higher one for 25. It found one for 1 of the 2 that had none.", "In 14 random cases with no spin in the narrower cells, VASP's r²SCAN+rVV10 gave the saddles' heights over their two ends within 0.008 eV of this program's on average (1.0% of their mean size), and 0.04 eV at worst."], "outcome": "The top is a saddle that was converged on DFT's forces, with a negative curvature along its mode. DFT relaxations from its two sides gave the structures before and after it. Those could stop at 0.05 eV/Å, so either may be a shelf and no true minimum.", "top_above_the_reactants_eV": {"covered": {"rev-vdW-DF2": 0.62, "r²SCAN+rVV10": 0.66, "optB88-vdW": 0.67, "RPBE": 0.68, "range": "0.06 eV, 9% of their mean size (0.05 eV without RPBE)"}, "clean": {"rev-vdW-DF2": 0.58, "r²SCAN+rVV10": 0.59, "optB88-vdW": 0.63, "RPBE": 0.69}}, "top_above_the_free_molecule_eV": {"covered": {"rev-vdW-DF2": -1.12, "r²SCAN+rVV10": -1.21, "optB88-vdW": -1.08, "RPBE": -0.14, "range": "1.07 eV, 121% of their mean size (0.13 eV without RPBE)", "signs": "agree"}, "clean": {"rev-vdW-DF2": -1.15, "r²SCAN+rVV10": -1.29, "optB88-vdW": -1.09, "RPBE": -0.22}}, "top_above_the_products_eV": {"covered": {"rev-vdW-DF2": 1.63, "r²SCAN+rVV10": 1.76, "optB88-vdW": 1.66, "RPBE": 1.57, "range": "0.19 eV, 11% of their mean size (0.13 eV without RPBE)"}, "clean": {"rev-vdW-DF2": 1.83, "r²SCAN+rVV10": 1.93, "optB88-vdW": 1.87, "RPBE": 1.81}}, "reaction_energy_eV": {"covered": {"rev-vdW-DF2": -1.01, "r²SCAN+rVV10": -1.1, "optB88-vdW": -0.99, "RPBE": -0.89, "range": "0.21 eV, 21% of their mean size (0.11 eV without RPBE)", "signs": "agree"}, "clean": {"rev-vdW-DF2": -1.25, "r²SCAN+rVV10": -1.34, "optB88-vdW": -1.24, "RPBE": -1.12}}, "rise_of_the_top_from_the_clean_face_eV": {"rev-vdW-DF2": 0.03, "r²SCAN+rVV10": 0.08, "optB88-vdW": 0.01, "RPBE": 0.07, "range": "0.07 eV, of values near zero (0.07 eV without RPBE)", "signs": "too near zero to tell"}, "rates": {"about": "By transition-state theory, at kT/h over the highest in free energy of the top and the two sides, with no tunnelling, diffusion or count of equivalent paths. Where two fragments meet, a constant is per site, and is to be multiplied by both coverages. The adsorbate's atoms vibrate harmonically on a rigid slab, with imaginary modes and those under 50 cm⁻¹ raised to that, which understates the entropy of what is loosely bound. They leave out the layer's own vibrations and the entropy of its arrangements.", "°C": [200, 300, 400], "forward": {"rev-vdW-DF2_zero_point_change_to_the_top_eV": -0.23, "rev-vdW-DF2_prefactor_over_the_top_at_300_°C_per_s": "6.6e+12", "log10_rate_constant_per_s": {"rev-vdW-DF2": [8.6, 9.4, 9.9], "r²SCAN+rVV10": [8.1, 9.0, 9.6], "optB88-vdW": [8.0, 8.9, 9.6], "RPBE": [7.9, 8.8, 9.5], "range": [0.7, 0.6, 0.4], "range_without_RPBE": [0.6, 0.5, 0.3]}}, "backward": {"rev-vdW-DF2_zero_point_change_to_the_top_eV": -0.08, "rev-vdW-DF2_prefactor_over_the_top_at_300_°C_per_s": "2.5e+13", "log10_rate_constant_per_s": {"rev-vdW-DF2": [-3.2, -0.3, 1.8], "r²SCAN+rVV10": [-4.6, -1.4, 0.9], "optB88-vdW": [-3.5, -0.5, 1.6], "RPBE": [-2.6, 0.3, 2.3], "range": [2.0, 1.7, 1.4], "range_without_RPBE": [1.4, 1.1, 0.9]}}, "from_the_gas": {"about": "Of an ideal gas that is trapped at every collision, and then either leaves or takes this step, on 15 sites a nm². It assumes a free way to where the path begins, which may be a ready hole in the layer, so the real chance may be orders of magnitude lower.", "collisions_per_site_and_s_at_10_Pa": [14000.0, 13000.0, 12000.0], "log10_chance_per_collision_if_the_way_in_is_free": {"rev-vdW-DF2": [0.0, 0.0, 0.0], "r²SCAN+rVV10": [0.0, 0.0, 0.0], "optB88-vdW": [0.0, 0.0, 0.0], "RPBE": [-1.4, -1.8, -2.0], "range": [1.4, 1.8, 2.0], "range_without_RPBE": [0.0, 0.0, 0.0]}}}, "in_rev-vdW-DF2": {"apart": {"N2H4*": "N to 1 Mo (×2)", "H*": "H to 3 Mo", "NH2NH*": "N to 2 Mo; N to 1 Mo"}, "along_the_path": {"before": {"eV_against_the_top_on_the_structures_mesh": -0.62, "parting_N4–H6_Å": 1.03, "bonded": "N to 1 Mo (×2)"}, "top": {"eV_against_the_top_on_the_structures_mesh": 0.0, "parting_N4–H6_Å": 1.42, "bonded": "N to 1 Mo (×2); H to 1 Mo"}, "after": {"eV_against_the_top_on_the_structures_mesh": -1.59, "parting_N4–H6_Å": 2.76, "bonded": "N to 1 Mo; N to 2 Mo; H to 3 Mo"}}, "at_the_top": {"bonds_to_the_slab_Å": {"N1–Mo(s)": [2.28], "N4–Mo(s)": [2.16], "H6–Mo(s)": [2.05]}, "own_bonds_Å": {"N1–H2": 1.03, "N1–H3": 1.03, "N1–N4": 1.43, "N4–H5": 1.03}, "bader_charge_e": -0.36, "bader_charges_e": {"N1": -0.73, "H2": 0.38, "H3": 0.37, "N4": -0.74, "H5": 0.36, "H6": -0.0}, "work_function_eV": {"the_layer_alone": 4.43, "with_it": 3.9}, "wavenumbers_cm-1": "1330i 153 187 213 348 414 444 558 848 934 1061 1109 1199 1296 1540 3239 3322 3343", "to_the_nearest_spectators_Å": ["H3–Br(l) 2.83", "H2–Br(l) 2.98", "H6–Br(l) 3.35"], "structure_Å": "N1 0.00 0.00 2.17; H2 0.26 -0.92 2.55; H3 0.42 0.75 2.75; N4 -1.42 0.12 2.08; H5 -1.91 0.02 2.97; H6 -1.61 1.37 1.44; Mo(s) 0.65 -0.07 -0.01; Mo(s) -2.12 -0.05 0.04; Br(l) 1.26 3.37 2.11; Br(l) 3.07 -1.81 2.12; Br(l) -4.22 3.36 2.11"}}, "doubts": ["The barrier to getting through the layer from the gas has no estimate here, and may be what limits this step."], "run_times": ["a search for a fragment's layers with the learned potential PET-MAD (78 atoms): 1,186 s on 16 vCPUs (AMD EPYC).", "anneals by molecular dynamics, and relaxations with a learned potential, and not DFT (68 atoms): 87 s on one shared H100.", "relaxations with a learned potential, and not DFT (68 atoms): 1 s on one shared H100.", "rev-vdW-DF2 relaxation of a slab in our DFT code, 4 runs (68 atoms): 43 to 48 s each on 16 vCPUs (AMD EPYC).", "rev-vdW-DF2 single point on a slab in our DFT code, with a search for lower electronic states, 3 runs (68 to 74 atoms): 23 to 538 s each on 16 vCPUs (AMD EPYC, Intel Xeon).", "a search for a fragment's poses with the learned potential PET-MAD (70 atoms): 176 s on 16 vCPUs (AMD EPYC).", "a search for a step's saddles with the learned potential PET-MAD, 2 runs (70 to 74 atoms): 439 to 1,137 s each on 16 vCPUs (AMD EPYC, Intel Xeon).", "a search for a fragment's poses among spectators with the learned potential PET-MAD (74 atoms): 193 s on 16 vCPUs (AMD EPYC).", "rev-vdW-DF2 search for a saddle and its ends in our DFT code, with the learned potential PET-MAD choosing the steps (74 atoms): 669 s on 16 vCPUs (AMD EPYC).", "r²SCAN+rVV10 single point on a slab in our DFT code, with a search for lower electronic states, 2 runs (68 to 74 atoms): 98 to 197 s each on 16 vCPUs (AMD EPYC, Intel Xeon).", "optB88-vdW single point on a slab in our DFT code, with a search for lower electronic states, 2 runs (68 to 74 atoms): 29 to 48 s each on 16 vCPUs (AMD EPYC).", "RPBE single point on a slab in our DFT code, with a search for lower electronic states, 2 runs (68 to 74 atoms): 28 to 148 s each on 16 vCPUs (AMD EPYC, Intel Xeon).", "rev-vdW-DF2 force constants of an adsorbate by finite differences in our DFT code (74 atoms): 493 s on 16 vCPUs (AMD EPYC)."]}